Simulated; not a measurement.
{"formula": "K2CaCdSb2", "space_group": "P-4m2", "property": "orbital make-up of the electronic states", "method": {"name": "r²SCAN+rVV10, with Löwdin's projections of the states", "program": "our DFT code", "known_error": "In our tests on 61 crystals, our DFT code and VASP agreed within 0.05 eV on a centre and 1 point on a share nine times in ten, but another choice of orbitals often changes a share by 10 to 60% of itself, and typically moves a centre by 0.1 eV, or by 0.3 for an early metal's d and 0.7 for a metal's p."}, "notes": ["Our DFT code projects the states on free atoms' orbitals, made orthogonal by Löwdin's method, and our own script averages over energy, so counts and shares are approximate.", "A shell's centre is the mean energy of the middle 80% of its filled states, over all its element's atoms, and its marks are the means around their 10% and 90% points. Its count includes its share of the bonds, so a formally empty shell has one too.", "In our tests against measurement (in arXiv:1505.05245 and arXiv:2007.11150), r²SCAN put the d states of Zn and Cd 1.6 to 3.2 eV too high.", "Energies are from the valence-band top, and states are counted down to −17 eV. A shell may have gaps between its marks, so its centre is a mean and needn't be a level. Weight in a distant band can pull a mark far out, and the centre too.", "The shares of the highest filled and the lowest empty state are means over any states that are degenerate with them. Those within 0.3 eV can differ, since a flatter band nearby can outweigh that state.", "The empty d shell of Ca is projected on for the shares, and not for the counts.", "The d shell of Ca is wide enough to take in part of the neighbours' states, so its weight in the filled states can be too high.", "These states are calculated without spin–orbit coupling, which would split Sb 5p.", "The remaining notes are on the crystal's structure and ground state.", "Without spin–orbit coupling, a narrow gap in r²SCAN+rVV10 of a compound of Sb, Te, Hg or Tl can be too wide as well as too narrow.", "With spin–orbit coupling a gap in r²SCAN+rVV10 is usually too narrow, so it needn't be nearer the real one than the gap without."], "caution": "Some of these results are doubtful; see the notes after them.", "structure": {"cell": {"a": 4.954, "c": 8.315}, "sites": [["K", "2g", 0, 0.5, 0.354], ["Ca", "1a", 0, 0, 0], ["Cd", "1b", 0.5, 0.5, 0], ["Sb", "2g", 0, 0.5, 0.7866]], "relaxed_in": "r²SCAN+rVV10", "starting_structure": "a calculated one from the Open Quantum Materials Database"}, "values": {"filled_shells": {"K 3p": {"electrons_per_atom": 6.0, "centre_eV": -14.38, "lower_mark_eV": -14.4, "upper_mark_eV": -14.3}, "Cd 4d": {"electrons_per_atom": 10.0, "centre_eV": -8.37, "lower_mark_eV": -8.8, "upper_mark_eV": -7.8}, "Sb 5s": {"electrons_per_atom": 1.8, "centre_eV": -8.05, "lower_mark_eV": -8.8, "upper_mark_eV": -6.2}, "Sb 5p": {"electrons_per_atom": 4.7, "centre_eV": -0.98, "lower_mark_eV": -2.7, "upper_mark_eV": -0.2}}, "shares_within_0.3_eV_of_the_valence_band_top_percent": {"Sb 5p": 82, "Ca 3d": 14, "Cd 4d": 1, "the rest": 3}, "shares_within_0.3_eV_of_the_conduction_band_bottom_percent": {"Sb 5p": 19, "Sb 5s": 18, "Ca 3d": 4, "the rest": 59}, "shares_of_the_highest_filled_state_percent": {"Sb 5p": 79, "Ca 3d": 18, "Cd 4d": 1, "the rest": 2}, "shares_of_the_lowest_empty_state_percent": {"Sb 5s": 21, "Sb 5p": 13, "Ca 3d": 2, "the rest": 64}}, "ground_state": {"method": "r²SCAN+rVV10", "program": "our DFT code", "energy_above_hull_meV_per_atom": 0, "magnetic_order": "none"}, "notes_on_the_results": {"notes": ["The highest energy at which K 3p holds most of the states is −14.31 eV, and the next band begins 5.45 eV above that.", "At the conduction-band bottom the band is so light that few k-points lie near it, so the shares within 0.3 eV of it may be off by 10 points.", "The rest of the states lies in shells that aren't named, such as most elements' outer s, or in no orbital, as between the atoms. At the conduction-band bottom it is so large that the named shells are a poor description. Most metals' empty p shells aren't projected on, so their neighbours' counts and shares take in part of that weight."]}, "run_times": {"this_property": ["Our DFT code, r²SCAN+rVV10 single point with density of states, 2 runs (6 atoms, 75 k-points, 847-point k-mesh for the density of states): 16 to 18 s each on 16 vCPUs (Intel Xeon).", "Of these, the runs added for the analysis of the shells (methods run: r²SCAN+rVV10) used 4.8 vCPU-minutes.", "Of these, the runs added for the analysis of the band edges (methods run: r²SCAN+rVV10) used 4.3 vCPU-minutes.", "A calculation may also rest on runs that weren't added for it."]}}